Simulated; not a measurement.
{"formula": "Y5Ge3", "space_group": "P6_3/mcm", "property": "surface energy and work function", "of": {"face": "(0 0 0 1)", "terminations": ["2 Y, with Y3Ge3 at 1.61 Å beneath it as cut", "Y3Ge3, with 2 Y at 1.61 Å beneath it as cut"]}, "method": {"name": "r²SCAN on a slab", "program": "dft", "known_error": "In our r²SCAN tests, work functions were 0.2 eV too low on average and up to 0.7 (37 faces of 16 crystals), and five elements' mean surface energies within 21% of measurement; compounds' are untested."}, "notes": ["The surface stress is rough: in our test on one face of a metal, it went from 0.8 to 1.9 N/m with the mesh and the thickness.", "The cut breaks 19.2 Y–Ge (3.07 to 3.46 Å) and 12.8 Y–Y (3.22 to 3.66 Å) bonds per nm², for the two new faces together.", "The slab's two sides differ, so its energy and stress are their means, and any pair of numbers is in the order of the terminations.", "The slab is bare and stoichiometric. A learned potential (PET-OMat) chose its cut and starting positions, from which r²SCAN relaxed it, with its middle held. A reconstruction may have been missed, and no other thickness was tried."], "structure": {"cell": {"a": 8.496, "c": 6.442}, "sites": [["Y", "4d", "1/3", "2/3", 0], ["Y", "6g", 0.2429, 0, 0.25], ["Ge", "6g", 0.6069, 0, 0.25]], "relaxed_in": "r²SCAN", "starting_structure": "a calculated one from the Materials Project", "slab": {"atoms": 32, "thickness_A": 12.9, "surface_cell": {"a": 8.5, "b": 8.5, "gamma": 120.0}}}, "values": {"mean_surface_energy_J_per_m2": 1.2, "work_function_eV": [2.36, 3.66], "mean_tensile_surface_stress_averaged_over_directions_N_per_m": 0.4, "outer_atoms_move_out_from_slab_middle_A": [{"Y": -0.01}, {"Y": -0.16, "Ge": -0.22}]}, "ground_state": {"method": "r²SCAN", "program": "dft", "energy_above_hull_meV_per_atom": 0, "magnetic_order": "none"}, "notes_on_the_results": {"notes": ["Another cut of this face gives 1.19 J/m²."]}, "run_times": {"this_property": ["The learned potential PET-OMat, first guess at the structure, which DFT may not use (16 atoms): 11 s on 4 vCPUs (Intel Xeon).", "The learned potential PET-OMat, screening and relaxations of candidate slabs, 3 runs (at most 112 atoms): from 49 s (1 face) to 4.1 min (12 faces) on 16 vCPUs, summing to 5.8 min.", "r²SCAN relaxation in a fixed cell, 6 runs (cell with vacuum): from 54 s (32 atoms, 25 k-points, 5 steps) to 85 min (96 atoms, 12 k-points, 7 steps) on 16 vCPUs (AMD EPYC), summing to 1.8 h.", "r²SCAN single point, 9 runs: from 18 s (16 atoms, 539 k-points) to 4.9 min (48 atoms, 42 k-points, cell with vacuum) on 16 vCPUs (AMD EPYC), summing to 15 min.", "r²SCAN single point (96 atoms, 24 k-points, cell with vacuum): 6.9 min on 32 vCPUs (AMD EPYC).", "Together these used 38 vCPU-hours.", "These runs were for 6 cuts of its faces together."]}}